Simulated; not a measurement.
{"fragment": "SiF4", "formula": "SiF4", "face": "PtSi(011)", "about": "Part of a network of reactions for the thermal atomic layer deposition of PtSi on itself. The slab was cut from the crystal at rev-vdW-DF2's lattice (a = 5.657, b = 3.626, c = 5.967 Å), and is 8.2 Å thick, with its lowest 50% of atoms held and Si outermost. In rev-vdW-DF2 it had the lowest surface energy of 37 endings of 9 low-index faces that aren't polar, each in its smallest cell, at chemical potentials midway between those of the film's equilibria with its two neighbouring solids. In rev-vdW-DF2's tests of this slab with Cl, CO and an adatom, a finer k-mesh than the energies' moved an energy of adsorption by up to 0.02 eV (1.4%), and more held layers by 0.11 eV (9.7%), where the percentages are of those energies' mean size.", "method": "Plane-wave PAW DFT. rev-vdW-DF2 made the structures and vibrations, from starts that learned potentials proposed, and r²SCAN+rVV10, optB88-vdW and RPBE are single points on those structures. optB88-vdW is close kin to rev-vdW-DF2, so their agreement shows little, and RPBE has no dispersion, so it binds large fragments too weakly. A star marks what is adsorbed. Each fragment is alone in its cell on a clean face, where a film that grows is crowded and rough. Energies are electronic, with no zero-point energy unless they say so. The slab is Pt48Si48, with its lowest 48 atoms held, in a cell of 1.58 nm² by 27.5 Å, with a dipole correction. Its k-mesh is 2×2 shifted for structures and 2×2 shifted for energies, which are extrapolated from a Gaussian smearing of 0.2 eV. Each energy had a search for lower electronic states. rev-vdW-DF2's also tested for a magnet, and the other methods have spin only where it found one. Free molecules and solids were relaxed in rev-vdW-DF2 too, in cells and meshes of their own, and each method has one cutoff for them and the slab. Atoms count as bonded within 1.22 times the sum of their covalent radii plus 0.1 Å, and hollows of different stacking aren't told apart. Wavenumbers are with the slab held still, so by the reduced mass the stretch of a bond to one of its atoms is too low, by up to about half where that atom is much the lighter.", "search": "The learned potential PET-MAD relaxed 112 starts, which were made by bringing the free molecule down onto the face, so a form that lies behind a barrier isn't among them. It then tried 96 changes to the lowest. Another learned potential relaxed 144 more starts. DFT relaxed 5 of the proposed structures.", "known_errors": ["Against 9 binding energies of H, O and small molecules on Ru, Rh and Ir, derived from measurements, the mean absolute error was 0.33 eV (29% of the mean size) in rev-vdW-DF2, 0.49 (43%) in r²SCAN+rVV10, 0.33 (29%) in optB88-vdW and 0.29 (25%) in RPBE. In rev-vdW-DF2, all of them were too strong. RPBE's error is mostly that of NH₃ and two alkanes, which it binds too weakly or not at all. In rev-vdW-DF2, 7 differences between them of over 0.2 eV (0.61 on average) were 25% off, and 100% had the right sign. So rev-vdW-DF2 missed our pass mark (0.2 eV and 25%, with differences under 50% off and 85% right in sign). Trends between faces are barely tested. No measured case had a halogen, a precursor or a large ligand, or was on Mo or a compound.", "A random 75 early fragments were searched again, about three times as hard and from another seed. In rev-vdW-DF2 that found a state over 0.1 eV lower (3% of a mean formation energy) in 6 of them, by at most 0.8 eV. The larger ones among them had had about 50 to 65 starts on PET-MAD, where later ones have 112."], "adsorption_energy_eV": {"reaction": "SiF4(g) → SiF4*", "rev-vdW-DF2": -0.21, "r²SCAN+rVV10": -0.28, "optB88-vdW": -0.3, "RPBE": 0.1, "range": "0.40 eV, 180% of their mean size (0.09 eV without RPBE)", "signs": "differ, but only by RPBE's"}, "formation_energy_eV": {"reaction": "4 HF(g) + SiH4(g) → SiF4* + 4 H2(g)", "rev-vdW-DF2": -5.36, "r²SCAN+rVV10": -5.81, "optB88-vdW": -5.66, "RPBE": -4.53, "range": "1.28 eV, 24% of their mean size (0.45 eV without RPBE)", "signs": "agree"}, "desorption": {"about": "Whole, by detailed balance with an ideal gas, assuming that every collision sticks with no barrier, on 15 sites a nm². It may react sooner. The adsorbate's atoms vibrate harmonically on a rigid slab, with imaginary modes and those under 50 cm⁻¹ raised to that, which understates the entropy of what is loosely bound.", "°C": [200, 300, 400], "rev-vdW-DF2_zero_point_change_on_adsorbing_eV": 0.02, "free_energy_of_adsorption_at_10_Pa_eV": {"rev-vdW-DF2": [0.86, 1.07, 1.27], "r²SCAN+rVV10": [0.8, 1.01, 1.21], "optB88-vdW": [0.77, 0.98, 1.19]}, "log10_rate_constant_per_s": {"rev-vdW-DF2": [13.1, 13.3, 13.4], "r²SCAN+rVV10": [12.4, 12.7, 12.9], "optB88-vdW": [12.1, 12.5, 12.7], "range": [1.0, 0.8, 0.7]}, "unbound_at_this_structure_or_too_weakly_bound_for_a_rate_in": ["RPBE"]}, "in_rev-vdW-DF2": {"bonded": "no bond to the slab", "bonds_to_the_slab_Å": "none, and the nearest contact is 3.60 Å", "own_bonds_Å": {"F1–Si2": 1.57, "Si2–F3": 1.57, "Si2–F4": 1.57, "Si2–F5": 1.57}, "bader_charge_e": -0.06, "bader_charges_e": {"F1": -0.85, "Si2": 3.31, "F3": -0.85, "F4": -0.84, "F5": -0.83}, "work_function_eV": {"clean": 5.07, "with_it": 5.06}, "largest_move_of_a_slab_atom_Å": 0.01, "wavenumbers_cm-1": "11 20 25 29 35 36 249 250 359 363 366 752 973 976 981", "structure_Å": "F1 0.00 0.00 2.53; Si2 -0.14 1.43 3.18; F3 0.84 2.44 2.48; F4 -1.63 1.94 3.02; F5 0.21 1.34 4.71"}, "run_times": ["a search for a fragment's poses with the learned potential PET-MAD (101 atoms): 585 s on 16 vCPUs (Intel Xeon).", "relaxations with a learned potential, and not DFT (101 atoms): 13 s on one shared H100.", "rev-vdW-DF2 relaxation of a slab, 6 runs (96 to 101 atoms): 43 to 788 s each on 16 vCPUs (AMD EPYC, Intel Xeon).", "rev-vdW-DF2 single point on a slab, with a search for lower electronic states, 3 runs (96 to 101 atoms): 36 to 480 s each on 16 vCPUs (AMD EPYC, Intel Xeon).", "r²SCAN+rVV10 single point on a slab, with a search for lower electronic states, 2 runs (96 to 101 atoms): 139 to 150 s each on 16 vCPUs (AMD EPYC).", "optB88-vdW single point on a slab, with a search for lower electronic states, 2 runs (96 to 101 atoms): 34 to 39 s each on 16 vCPUs (AMD EPYC).", "RPBE single point on a slab, with a search for lower electronic states, 2 runs (96 to 101 atoms): 25 to 31 s each on 16 vCPUs (AMD EPYC).", "rev-vdW-DF2 force constants of an adsorbate by finite differences in the DFT code (101 atoms): 673 s on 16 vCPUs (AMD EPYC)."]}